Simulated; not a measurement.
{"film": "amorphous In–Ga–Zn oxide (In:Ga:Zn = 2:1:1)", "defect": "an oxygen vacancy", "method": "Plane-wave PAW DFT in VASP 6.6.1, with the potentials In_d, Ga_d_GW, Zn, O and H, at 450 eV, in a periodic amorphous cell of about 72 metal atoms, made self-consistent at the one k-point (¼, ¼, ¼). Each run begins with a rough one in PBEsol, which in a charged cell gives a BRMIX warning, as it starts from neutral atoms. Every run is a single point at a structure that r²SCAN relaxed in our DFT code, in a cell that a learned potential had quenched. A defect's structure is a minimum from a search about one site. It needn't be the lowest there, nor its charge the stable one. The cell has one defect for about 100 O, and a uniform background cancels any charge. Its O are matched to the perfect film's by the least movement, which also names any vacant site, and a distance from the defect is from the nearest of that site and its H. r²SCAN and LAK are meta-GGAs, and HSE06 is a screened hybrid. A shift is a core electron's binding energy, as XPS sees it, less its element's mean in the perfect cell. An initial-state shift has no hole, and is that of the depth of r²SCAN's 1s level, for the metals too. A shift with the hole comes from the cost in total energy of taking an electron from one atom's O 1s, In 3d, Ga 2p or Zn 2p shell and out of the cell, while the valence electrons relax, without spin, and the atoms and the other core electrons are held. That cost less the 1s level's depth is set against its mean over eight O, or two atoms of that metal, drawn at random from the perfect cell, and the difference is added to the initial-state shift. A defect's cell is aligned with the perfect one on the levels of the half of the atoms that lie furthest from the defect. The atoms described are any hydroxyl's O, the nearest metal to any H on metal and, where electrons are trapped, the nearby metal or pair of metals whose spheres gain most s electrons in r²SCAN. Beside an H, those must also match the metals that hold the electrons in our DFT code. If that leaves no O or no metal, the most changed one is added, which is that within 4 Å whose 1s level the defect moves most, up or down. In, Ga and Zn count as bonded to O within 2.65, 2.35 and 2.5 Å, and to H within 2.45, 2.2 and 2.25, and H to O within 1.3.", "film's_making": "The film is modelled by 8 cubic, periodic and stoichiometric cells of 171 atoms, with no surface and no hydrogen of their own. A learned potential cooled each from a melt, at 10 K/ps from 1,900 to 700 K, at no pressure. r²SCAN relaxed the cells to zero pressure, though a cube keeps a shear stress of about 1 GPa, and aged them: it put a vacancy (neutral, and +2) or a proton at each O, or a hydride beside each metal atom, relaxed, undid that and relaxed again, and kept any form that was over 0.04 eV lower with no O–O or metal–metal bond. A wider search can still find lower ones. A sputtered or ALD film isn't made so, and its structure may differ.", "known_errors": "An initial-state shift can have the wrong sign beside a defect: in our first 450 or so defects, r²SCAN's hole added 0.4 to 1.0 eV at a hydroxyl, and took 0.3 to 1.0 eV from a metal with trapped electrons, 0.2 ± 0.1 from a hydride's metal and 0.1 ± 0.2 from an O beside a vacancy. Beside a charged defect that was alone, with no free carriers, the shifts would be roughly 0.2 eV higher for each positive charge and lower for each negative one, which can be 100% of them, and that isn't added. The few drawn atoms leave the zero of the shifts with a hole unsure by about 0.04 eV, or 8% of a shift of 0.5 eV. In five defects' cells, a cutoff of 600 eV or four k-points moved r²SCAN's shifts by at most 0.01 eV, or 2% of their mean size. Between gases, such shifts were within about 5% of those of PySCF with all electrons, though each metal had only two or three gases. No larger cell was tried, and no second code has repeated a film.", "lab_check": "Against hydroxyls' measured O 1s shifts in eight crystalline hydroxides and oxyhydroxides, r²SCAN's were 14% (0.16 eV) off on average, mostly too small, which passes our bar of 25%. LAK's and HSE06's were 12% off. In amorphous InGaZnO₄, ZnGa₂O₄ and ZnAl₂O₄, seven separations of O 1s from a metal's line, less the same in that metal's own oxide, were 92% (0.23 eV) off in r²SCAN, which misses that bar, though the sources themselves scatter by 0.1 to 0.3 eV. The shifts of metal–metal bonds in GaSe and InSe had the right sign and were 33% too small, but are too few for a test. No shift at a vacancy or a hydride was checked.", "series": "XPS shifts: oxygen vacancies in amorphous In–Ga–Zn oxide (In:Ga:Zn = 2:1:1)", "cell": {"name": "cell 6, site 131", "atoms_with_no_defect": "In36 Ga18 Zn18 O99", "side_Å": 13.0, "film's_density_g/cm³": 6.1}, "charge": "+2", "metals_about_the_vacant_site_in_the_perfect_film": "In3Ga", "atoms_within_4_Å_of_the_defect_or_described_below,_by_their_numbers_in_this_cell,_xyz_in_Å": "the vacant site: 0.00 0.00 0.00; In 16: 1.96 0.42 0.80; O 77: 0.78 -0.93 1.87; O 117: 0.35 2.17 0.52; In 25: -1.57 1.63 -0.01; O 94: -2.27 -0.54 -0.02; Ga 53: 0.62 0.50 -2.23; In 17: -1.33 -1.03 1.87; O 157: -1.14 1.12 -2.00; O 167: 0.06 -1.32 -2.24; O 121: 2.15 0.83 -1.27; O 150: -1.53 1.21 2.18; In 1: -2.20 -1.09 -2.19; In 31: 0.38 2.23 2.75; O 100: 3.35 -1.14 0.46; Zn 57: 0.01 -3.22 -1.62; O 127: 0.78 -3.63 0.05; O 83: -1.45 -3.08 1.59; O 145: 2.39 1.56 2.46; Zn 62: 2.58 -3.01 0.11", "atoms": [{"line": "O 1s of atom 117", "is": "the most changed O within 4 Å", "neighbours_(and_how_many_O_each_metal_has)": "In at 2.07 Å (5 O), In at 2.23 Å (6 O), In at 2.27 Å (6 O), In at 2.39 Å (5 O)", "from_the_defect_Å": 2.26, "in_the_perfect_film": "In at 2.02 Å (5 O), In at 2.06 Å (6 O), In at 2.12 Å (6 O)", "moved_from_there_Å": 0.52, "initial-state_shift_in_r²SCAN_eV": 0.49, "of_which_the_change_from_the_perfect_film_eV": 0.75, "shift_with_the_hole_eV": {"r²SCAN": 0.14, "LAK": 0.15, "HSE06": 0.19}}, {"line": "In 3d of atom 16", "is": "the most changed metal within 4 Å", "neighbours": "O at 2.06, 2.08, 2.12, 2.12 and 2.39 Å; nearest metal In at 3.10 Å", "from_the_defect_Å": 2.15, "in_the_perfect_film": "O at 2.08, 2.10, 2.11, 2.12 and 2.20 Å; nearest metal Ga at 3.09 Å", "moved_from_there_Å": 0.23, "initial-state_shift_in_r²SCAN_eV": 0.67, "of_which_the_change_from_the_perfect_film_eV": 0.64, "shift_with_the_hole_eV": {"r²SCAN": 0.59, "LAK": 0.62, "HSE06": 0.64}}], "other_atoms_within_4_Å": {"columns": "the atom (and its neighbours), its distance from the defect in Å, its initial-state shift in r²SCAN, and the change in that from the perfect film, in eV", "rows": ["O 77 (In2Ga) 2.23 0.43 0.63", "In 25 (5 O) 2.27 0.46 0.42", "O 94 (In3Zn) 2.33 0.59 0.35", "Ga 53 (4 O, was 5 O) 2.37 0.70 0.50", "In 17 (5 O, was 6 O) 2.52 0.45 0.19", "O 157 (In3Ga) 2.56 0.54 0.34", "O 167 (In2GaZn) 2.60 0.47 0.50", "O 121 (In3Ga) 2.63 1.29 0.69", "O 150 (In4) 2.92 0.58 0.28", "In 1 (6 O) 3.29 0.72 0.33", "In 31 (6 O) 3.56 0.41 0.08", "O 100 (In2Zn2) 3.57 0.34 0.17", "Zn 57 (4 O) 3.61 -0.17 0.26", "O 127 (GaZn2) 3.71 -0.60 0.30", "O 83 (In3, was In3Ga) 3.76 -0.27 0.08", "O 145 (In3) 3.77 0.07 -0.01", "Zn 62 (4 O) 3.97 -0.56 0.09"]}, "initial-state_shifts_in_r²SCAN_of_the_cell's_98_O": {"mean_change_from_the_perfect_film_of_the_11_within_4_Å_eV": 0.37, "greatest_eV": {"here": 1.29, "at_the_same_sites_in_the_perfect_film": 0.85}, "number_over_+0.8_eV": {"here": 2, "at_the_same_sites_in_the_perfect_film": 1}}, "rough_addition_to_the_shifts_beside_the_defect_if_it_were_alone,_with_no_background_or_free_carriers,_as_a_point_charge_in_the_film's_calculated_static_permittivity_eV": 0.37, "mean_seconds_for_one_hole_on_16_vCPUs,_with_the_last_two_starting_from_r²SCAN's_orbitals": {"the start in PBEsol": 320, "r²SCAN": 532, "LAK": 644, "HSE06": 3184}, "run_times": ["r²SCAN ground state, with core levels and field gradients, in VASP, 2 runs (170 to 171 atoms): 664 to 719 s each on 16 vCPUs (AMD EPYC).", "single points with a core hole in r²SCAN, then LAK, then HSE06, in VASP, 2 runs (170 atoms): 3,738 to 5,626 s each on 16 vCPUs (AMD EPYC, Intel Xeon).", "LAK ground state, with core levels and field gradients, in VASP (170 atoms): 619 s on 16 vCPUs (AMD EPYC).", "HSE06 ground state, with core levels and field gradients, in VASP (170 atoms): 3,106 s on 16 vCPUs (Intel Xeon)."]}